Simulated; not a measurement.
{"formula": "SrO", "space_group": "Pm-3m", "property": "shifts of the vibrations at Γ with pressure", "method": {"name": "harmonic modes at Γ, from force constants by perturbation theory in r²SCAN, in cells with 2% less and more volume, with the shape and atoms relaxed", "program": "The DFT code, with our own scripts for the modes and their slopes", "known_error": "In our tests on 14 insulators without moments, half of 62 measured slopes, all under 10 cm⁻¹ per GPa, were met within 0.4, and nine in ten within 1.1."}, "notes": ["A Grüneisen parameter is −d ln ν/d ln V, and a slope is that times the frequency over the bulk modulus, both at zero pressure and 0 K.", "In our tests, two codes' Grüneisen parameters differed by up to 0.15 for lines above 170 cm⁻¹, and mostly by up to 0.4 for those from 90 to 150, and none under 90 was compared. For a line near 90 cm⁻¹ that pressure softens fast, they were −5.9 and −4.4.", "Polar modes are taken at their transverse frequencies.", "The remaining notes are on the crystal's structure and ground state.", "The gap in r²SCAN is typically 20 to 30% too narrow, by our tests."], "caution": "Some of these results are doubtful; see the notes after them.", "values": {"highest_mode_slope_cm-1_per_GPa": 9.5, "highest_mode_gruneisen_parameter": 7.6, "least_gruneisen_parameter_of_modes_from_50_cm-1": 7.6, "modes": [{"frequency_cm-1": 127, "symmetry": "T1u", "allowed_in": "infrared", "gruneisen_parameter": 7.6, "slope_cm-1_per_GPa": 9.5, "kinetic_energy_and_motion": "O 85%, Sr 15%"}], "bulk_modulus_GPa": 102}, "measured": ["Measured on SrO (phase not stated): bulk modulus 87.7 GPa (80 K, from single-crystal elastic constants).", "Measured on SrO (halite, Fm-3m): bulk modulus 91 GPa (298 K, isothermal).", "Measured on SrO (rocksalt, Fm-3m): bulk modulus 88 GPa (adiabatic)."], "structure": {"cell": {"a": 3.103}, "sites": [["Sr", "1a", 0, 0, 0], ["O", "1b", 0.5, 0.5, 0.5]], "relaxed_in": "r²SCAN", "starting_structure": "a calculated one from the Open Quantum Materials Database"}, "ground_state": {"method": "r²SCAN", "program": "dft", "energy_above_hull_meV_per_atom": 381, "magnetic_order": "none"}, "notes_on_the_results": {"notes": ["Its harmonic spectrum, by frozen waves, has a mode of 88i cm⁻¹ at M, so the crystal may distort at 0 K, and all of this is for the undistorted structure.", "The remaining notes are on the crystal's structure and ground state.", "The crystal lies 381 meV per atom above another structure of this formula, a measured one (COD 7200689) in space group Fm-3m."]}, "run_times": {"this_property": ["r²SCAN relaxation in a fixed cell, 3 runs (2 atoms, 1,372 k-points, 1 step): 4 to 5 s each on 4 vCPUs (AMD EPYC), summing to 14 s.", "r²SCAN DFPT Γ-point phonons with their ground state, 3 runs (2 atoms, 500 k-points): 7 s each on 4 vCPUs, summing to 21 s.", "Together these used 2.3 vCPU-minutes."]}}